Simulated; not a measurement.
{"formula": "La6CoAu2", "space_group": "P2_1/c", "property": "orbital make-up of the electronic states", "method": {"name": "r²SCAN, with Löwdin's projections of the states", "program": "our DFT code", "known_error": "In our tests on 61 crystals, our DFT code and VASP agreed within 0.05 eV on a centre and 1 point on a share nine times in ten, but another choice of orbitals often changes a share by 10 to 60% of itself, and typically moves a centre by 0.1 eV, or by 0.3 for an early metal's d and 0.7 for a metal's p."}, "notes": ["Our DFT code projects the states on free atoms' orbitals, made orthogonal by Löwdin's method, and our own script averages over energy, so counts and shares are approximate.", "A shell's centre is the mean energy of the middle 80% of its filled states, over all its element's atoms, and its marks are the means around their 10% and 90% points. Its count includes its share of the bonds, so a formally empty shell has one too.", "Energies are from the Fermi level, and states are counted down to −12 eV, or −17 for La 5d. A shell may have gaps between its marks, so its centre is a mean and needn't be a level. Weight in a distant band can pull a mark far out, and the centre too.", "Densities of states are of both spins, and are converged to about 5%, except beside narrow peaks and in dips. Those at the Fermi level are averaged over about 0.1 eV, so beside a steep edge they take in its tail.", "The rest of the states lies in shells that aren't named, such as most elements' outer s, or in no orbital, as between the atoms. Most metals' empty p shells aren't projected on, so their neighbours' counts and shares take in part of that weight.", "The d shell of La is wide enough to take in part of the neighbours' states, so its weight in the filled states and at the Fermi level can be too high.", "The f shell of La is empty in the free atom, so its count is mixed in from other states, and its weight in the filled states and at the Fermi level depends much on the projection.", "These states are calculated without spin–orbit coupling, which would split Au 5d.", "The remaining notes are on the crystal's structure and ground state.", "r²SCAN puts the magnetic metals Cr, Fe and Co too low in energy beside many of their compounds, so one that has been made can seem unstable, most of all where that element is among its competing phases."], "structure": {"cell": {"a": 7.123, "b": 7.473, "c": 12.375, "beta": 121.28}, "sites": [["La", "4e", 0.1234, 0.0278, 0.2538], ["La", "4e", 0.2496, 0.6958, 0.0672], ["La", "4e", 0.3502, 0.1909, 0.0559], ["Co", "2a", 0, 0, 0], ["Au", "4e", 0.3127, 0.0918, 0.7683]], "relaxed_in": "r²SCAN", "starting_structure": "a calculated one from the Alexandria database"}, "values": {"filled_shells": {"La 5d": {"electrons_per_atom": 2.2, "centre_eV": -1.43, "lower_mark_eV": -4.3, "upper_mark_eV": -0.2}, "La 4f": {"electrons_per_atom": 0.1, "centre_eV": -1.45, "lower_mark_eV": -4.5, "upper_mark_eV": -0.1}, "Co 3d": {"electrons_per_atom": 7.9, "centre_eV": -2.01, "lower_mark_eV": -2.3, "upper_mark_eV": -1.4}, "Au 5d": {"electrons_per_atom": 9.5, "centre_eV": -5.02, "lower_mark_eV": -5.2, "upper_mark_eV": -4.9}}, "states_at_the_fermi_level_per_eV_per_atom": 0.9, "mean_states_per_eV_per_atom_in_ranges_from_the_fermi_level": {"−1.5 to 0 eV": 0.87, "−0.3 to 0 eV": 1.1, "0 to 0.3 eV": 0.94, "0 to 1.5 eV": 1.44}, "shares_at_the_fermi_level_percent": {"La 5d": 71, "La 4f": 7, "Co 3d": 4, "Au 5d": 1, "the rest": 16}, "states_at_the_fermi_level_per_eV_per_atom_of_its_element": {"La 5d": 0.96, "La 4f": 0.099, "Co 3d": 0.35, "Au 5d": 0.053}}, "ground_state": {"method": "r²SCAN", "program": "our DFT code", "energy_above_hull_meV_per_atom": 32, "magnetic_order": "none"}, "notes_on_the_results": {"notes": ["Within 1.5 eV of the Fermi level the density of states, per eV and atom and averaged over about 0.1 eV, is highest (1.88) at +1.35 eV. Within 1.5 eV of the Fermi level it is lowest (0.63) at −1.20 eV."]}, "run_times": {"this_property": ["Our DFT code, r²SCAN single point with density of states (18 atoms, 100 k-points, 630-point k-mesh for the density of states): 2.2 min on 16 vCPUs (AMD EPYC)."]}}